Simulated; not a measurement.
{"formula": "C11H21N2O5P", "space_group": "P2_1", "property": "electric field gradients and quadrupole couplings", "method": {"name": "r²SCAN+rVV10", "program": "dft", "known_error": "In our tests on 74 crystals, 83 quadrupole couplings of various elements lay typically 10% from the measured ones, and within 25% four times in five, though small ones can be far off."}, "notes": ["The gradients are for atoms at rest. Vzz is the tensor's principal value of largest size. A coupling is the size of eQVzz/h, for the isotope's tabulated quadrupole moment Q (Stone, IAEA, INDC(NDS)-0833, 2021). A site's number counts its element's sites in the structure's order.", "Our tests had no ²H, and no ¹⁴N in a molecule. Where water or a CH₃, NH₃ or NH₄ group turns, a measured coupling is an average, and can be far smaller.", "The remaining notes are on the crystal's structure and ground state.", "In a crystal of molecules, the gap in r²SCAN+rVV10 was typically 35 to 45% narrower than by G₀W₀ in our tests."], "caution": "Some of these results are doubtful; see the notes after them.", "values": {"sites": {"C1": {"Vzz_1e21_V_per_m2": 2.29, "asymmetry": 0.59}, "C2": {"Vzz_1e21_V_per_m2": -0.78, "asymmetry": 0.7}, "C3": {"Vzz_1e21_V_per_m2": 5.49, "asymmetry": 0.15}, "C4": {"Vzz_1e21_V_per_m2": 0.77, "asymmetry": 0.7}, "C5": {"Vzz_1e21_V_per_m2": 0.63, "asymmetry": 0.19}, "C6": {"Vzz_1e21_V_per_m2": 5.04, "asymmetry": 0.17}, "C7": {"Vzz_1e21_V_per_m2": -0.25, "asymmetry": 0.13}, "C8": {"Vzz_1e21_V_per_m2": 0.67, "asymmetry": 0.6}, "C9": {"Vzz_1e21_V_per_m2": 5.56, "asymmetry": 0.16}, "C10": {"Vzz_1e21_V_per_m2": 2.21, "asymmetry": 0.96}, "C11": {"Vzz_1e21_V_per_m2": 1.01, "asymmetry": 0.16}, "H1": {"Vzz_1e21_V_per_m2": 2.54, "asymmetry": 0.05, "isotope": "2H", "quadrupole_coupling_size_MHz": 0.176, "highest_NQR_line_MHz": 0.134}, "H2": {"Vzz_1e21_V_per_m2": 2.66, "asymmetry": 0.07, "isotope": "2H", "quadrupole_coupling_size_MHz": 0.184, "highest_NQR_line_MHz": 0.141}, "H3": {"Vzz_1e21_V_per_m2": 2.82, "asymmetry": 0.03, "isotope": "2H", "quadrupole_coupling_size_MHz": 0.195, "highest_NQR_line_MHz": 0.148}, "H4": {"Vzz_1e21_V_per_m2": 2.53, "asymmetry": 0.08, "isotope": "2H", "quadrupole_coupling_size_MHz": 0.175, "highest_NQR_line_MHz": 0.135}, "H5": {"Vzz_1e21_V_per_m2": 2.73, "asymmetry": 0.08, "isotope": "2H", "quadrupole_coupling_size_MHz": 0.189, "highest_NQR_line_MHz": 0.145}, "H6": {"Vzz_1e21_V_per_m2": 2.61, "asymmetry": 0.02, "isotope": "2H", "quadrupole_coupling_size_MHz": 0.18, "highest_NQR_line_MHz": 0.136}, "H7": {"Vzz_1e21_V_per_m2": 2.82, "asymmetry": 0.03, "isotope": "2H", "quadrupole_coupling_size_MHz": 0.195, "highest_NQR_line_MHz": 0.147}, "H8": {"Vzz_1e21_V_per_m2": 2.76, "asymmetry": 0.04, "isotope": "2H", "quadrupole_coupling_size_MHz": 0.191, "highest_NQR_line_MHz": 0.145}, "H9": {"Vzz_1e21_V_per_m2": 2.83, "asymmetry": 0.03, "isotope": "2H", "quadrupole_coupling_size_MHz": 0.196, "highest_NQR_line_MHz": 0.148}, "H10": {"Vzz_1e21_V_per_m2": 2.79, "asymmetry": 0.02, "isotope": "2H", "quadrupole_coupling_size_MHz": 0.193, "highest_NQR_line_MHz": 0.145}, "H11": {"Vzz_1e21_V_per_m2": 2.73, "asymmetry": 0.09, "isotope": "2H", "quadrupole_coupling_size_MHz": 0.188, "highest_NQR_line_MHz": 0.146}, "H12": {"Vzz_1e21_V_per_m2": 2.76, "asymmetry": 0.04, "isotope": "2H", "quadrupole_coupling_size_MHz": 0.191, "highest_NQR_line_MHz": 0.145}, "H13": {"Vzz_1e21_V_per_m2": 2.86, "asymmetry": 0.25, "isotope": "2H", "quadrupole_coupling_size_MHz": 0.197, "highest_NQR_line_MHz": 0.16}, "H14": {"Vzz_1e21_V_per_m2": 2.8, "asymmetry": 0.04, "isotope": "2H", "quadrupole_coupling_size_MHz": 0.194, "highest_NQR_line_MHz": 0.147}, "H15": {"Vzz_1e21_V_per_m2": 2.76, "asymmetry": 0.03, "isotope": "2H", "quadrupole_coupling_size_MHz": 0.191, "highest_NQR_line_MHz": 0.144}, "H16": {"Vzz_1e21_V_per_m2": 2.57, "asymmetry": 0.09, "isotope": "2H", "quadrupole_coupling_size_MHz": 0.177, "highest_NQR_line_MHz": 0.137}, "H17": {"Vzz_1e21_V_per_m2": 2.81, "asymmetry": 0.01, "isotope": "2H", "quadrupole_coupling_size_MHz": 0.194, "highest_NQR_line_MHz": 0.146}, "H18": {"Vzz_1e21_V_per_m2": 2.69, "asymmetry": 0.06, "isotope": "2H", "quadrupole_coupling_size_MHz": 0.186, "highest_NQR_line_MHz": 0.143}, "H19": {"Vzz_1e21_V_per_m2": 2.77, "asymmetry": 0.03, "isotope": "2H", "quadrupole_coupling_size_MHz": 0.191, "highest_NQR_line_MHz": 0.145}, "H20": {"Vzz_1e21_V_per_m2": 2.8, "asymmetry": 0.03, "isotope": "2H", "quadrupole_coupling_size_MHz": 0.193, "highest_NQR_line_MHz": 0.146}, "H21": {"Vzz_1e21_V_per_m2": 2.75, "asymmetry": 0.03, "isotope": "2H", "quadrupole_coupling_size_MHz": 0.19, "highest_NQR_line_MHz": 0.144}, "P": {"Vzz_1e21_V_per_m2": 5.23, "asymmetry": 0.94}, "O1": {"Vzz_1e21_V_per_m2": 14.8, "asymmetry": 0.67, "isotope": "17O", "quadrupole_coupling_size_MHz": 9.19, "highest_NQR_line_MHz": 2.57}, "O2": {"Vzz_1e21_V_per_m2": 15.0, "asymmetry": 0.65, "isotope": "17O", "quadrupole_coupling_size_MHz": 9.28, "highest_NQR_line_MHz": 2.6}, "O3": {"Vzz_1e21_V_per_m2": 7.0, "asymmetry": 0.24, "isotope": "17O", "quadrupole_coupling_size_MHz": 4.33, "highest_NQR_line_MHz": 1.29}, "O4": {"Vzz_1e21_V_per_m2": -13.2, "asymmetry": 0.42, "isotope": "17O", "quadrupole_coupling_size_MHz": 8.16, "highest_NQR_line_MHz": 2.37}, "O5": {"Vzz_1e21_V_per_m2": 16.2, "asymmetry": 0.53, "isotope": "17O", "quadrupole_coupling_size_MHz": 10.0, "highest_NQR_line_MHz": 2.87}, "N1": {"Vzz_1e21_V_per_m2": -10.1, "asymmetry": 0.51, "Vzz_axis": "at 42° to its shortest bond (to C)", "isotope": "14N", "quadrupole_coupling_size_MHz": 4.98, "highest_NQR_line_MHz": 4.36}, "N2": {"Vzz_1e21_V_per_m2": -9.44, "asymmetry": 0.58, "Vzz_axis": "at 78° to the line to its nearest atom, an H", "isotope": "14N", "quadrupole_coupling_size_MHz": 4.66, "highest_NQR_line_MHz": 4.18}}}, "structure": {"cell": {"a": 7.011, "b": 10.585, "c": 9.097, "beta": 97.5}, "sites": [["C", "2a", 0.017, 0, 0.0265], ["C", "2a", 0.0585, 0.119, 0.1156], ["C", "2a", 0.1256, 0.8059, 0.6329], ["C", "2a", 0.1747, 0.4911, 0.0657], ["C", "2a", 0.2359, 0.6948, 0.4147], ["C", "2a", 0.2527, 0.2535, 0.7883], ["C", "2a", 0.2854, 0.7283, 0.5786], ["C", "2a", 0.2887, 0.1164, 0.7552], ["C", "2a", 0.3151, 0.6083, 0.6711], ["C", "2a", 0.4449, 0.8263, 0.0944], ["C", "2a", 0.4702, 0.8063, 0.6042], ["H", "2a", 0.044, 0.6932, 0.9249], ["H", "2a", 0.095, 0.8902, 0.5653], ["H", "2a", 0.1077, 0.6355, 0.3957], ["H", "2a", 0.1633, 0.8322, 0.7495], ["H", "2a", 0.1482, 0.2956, 0.7035], ["H", "2a", 0.2043, 0.1528, 0.1046], ["H", "2a", 0.1879, 0.4041, 0.1302], ["H", "2a", 0.1968, 0.5723, 0.1404], ["H", "2a", 0.1566, 0.063, 0.7606], ["H", "2a", 0.2108, 0.7806, 0.3485], ["H", "2a", 0.2029, 0.2655, 0.8961], ["H", "2a", 0.2901, 0.4956, -0.0045], ["H", "2a", 0.3128, 0.9587, 0.2109], ["H", "2a", 0.3551, 0.6431, 0.3769], ["H", "2a", 0.3277, 0.1048, 0.6438], ["H", "2a", 0.3616, 0.6306, 0.7875], ["H", "2a", 0.4, 0.076, 0.8366], ["H", "2a", 0.4192, 0.546, 0.6296], ["H", "2a", 0.4504, 0.895, 0.543], ["H", "2a", 0.4114, 0.2551, 0.4351], ["H", "2a", 0.5086, 0.8271, 0.7221], ["P", "2a", 0.0576, 0.0991, 0.3126], ["O", "2a", 0.0558, 0.2354, 0.3819], ["O", "2a", 0.1373, 0.5341, 0.6615], ["O", "2a", 0.2255, 0.0244, 0.3777], ["O", "2a", 0.4494, 0.7568, 0.9884], ["O", "2a", 0.4222, 0.3309, 0.7849], ["N", "2a", 0.1353, 0.9081, 0.0197], ["N", "2a", 0.3084, 0.9161, 0.1092]], "relaxed_in": "r²SCAN+rVV10", "starting_structure": "a measured one from the Crystallography Open Database"}, "ground_state": {"method": "r²SCAN+rVV10", "program": "dft", "energy_above_hull_meV_per_atom": 195, "magnetic_order": "none"}, "notes_on_the_results": {"notes": ["By Löwdin's projections, N1's p orbital along the axis of Vzz holds 1.56 electrons, and the two across it 1.10 each on average; N2's p orbital along the axis of Vzz holds 1.63 electrons, and the two across it 1.18 each on average. These counts move charge from anions to cations, so they compare only between sites with like neighbours, and to about 0.03 electron. In our tests such counts followed large changes of a gradient, but not always those of about 10%.", "Where the asymmetry is near 1, Vzz's sign and axis say little.", "The remaining notes are on the crystal's structure and ground state.", "Its volume ends 9% smaller than in the measured structure from which it began. The calculation leaves out thermal and zero-point expansion."]}, "run_times": {"this_property": ["r²SCAN+rVV10 single point with electric field gradients (80 atoms, 60 k-points): 25 s on 16 vCPUs (AMD EPYC).", "r²SCAN+rVV10 single point (80 atoms, 60 k-points): 40 s on 16 vCPUs (AMD EPYC).", "Together these used 17 vCPU-minutes."]}}